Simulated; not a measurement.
{"molecule": "Sn(SMe)4", "what": "The cross section and rate for the ionisation of tetrakis(methanethiolato)tin by electrons, with its polarisability, in the gas", "formula": "C4H12S4Sn", "ligands": {"SMe": "methanethiolato"}, "about": "Each species is calculated as one molecule in vacuum, in its lowest form found. Molecules are chosen to fill series, and some have never been made.", "series": ["The ions of M(SMe)4, in the gas", "The ions of SnX4, in the gas", "The ions of SnH₄₋ₙ(SMe)ₙ, in the gas", "The ions of SnMe₄₋ₙ(SMe)ₙ, in the gas", "The ions of SnCl₄₋ₙ(SMe)ₙ, in the gas"], "method": {"structure": "The lowest form found of the neutral, a singlet, from starts that the learned potential OrbMol-v2 proposed. It was relaxed in ωB97X-D3(BJ), in PySCF.", "cross_section": "The binary-encounter-Bethe (BEB) model of Kim and Rudd (Phys. Rev. A 50, 3954), a formula with no fitted constant, on the binding and kinetic energies of Hartree–Fock orbitals from PySCF 2.15.1. Those are in def2-TZVP. The level with the largest share (94%) of the orbital that ωB97X-D3(BJ)'s ion lacks is moved to ωB97M-V's vertical ionisation energy, as is any that lies above that, and the others keep Hartree–Fock's energies, which are often too deep. The rates depend strongly on those levels, so they're rougher than the peak. It's the total over all the ions that a collision gives, but leaves out excitation followed by autoionisation. Orbitals of like energies are listed together. Atoms beyond Ne have that basis uncontracted, and SBKJC core potentials, after Huo and Kim (Chem. Phys. Lett. 319, 576). Ionisation from those cores is left out.", "on_G₀W₀'s_levels": "The same sum, on ωB97X-D3(BJ)'s orbitals in that basis, with their binding energies from PySCF's G₀W₀ (density-fitted, by analytic continuation), and with no level moved. Each estimates a band of the photoelectron spectrum, without spin–orbit coupling, though beyond about 20 eV a real band often breaks up into satellites. Levels that DFT puts deeper than 40 eV only keep DFT's energies, and are marked so. A level's make-up is Löwdin's, in the free atoms' orbitals.", "dipole_and_polarisability": "ωB97M-V without its VV10 term, in PySCF, with all electrons in x2c-TZVPPall and diffuse functions. The polarisability is the electronic part alone, from the dipole in small static fields."}, "checks_against_measurements": ["On 13 measured peak cross sections of main-group molecules (etchants, CO2 and halides of Si, Ga, Ge and Sn), BEB on Hartree–Fock's levels is off by a mean of 1.54 Å² (20.6%), and it misses the limits that were set beforehand (20% in values, 50% in their differences, and 85% of those with the right sign). Its mean signed error is -9.8%, and its largest is 3.71 Å². Its differences between related molecules are 38% off, and 10 of the 11 that are clearly not zero have the right sign. On those 13, BEB on G₀W₀'s levels is off by 22.7%, and misses the limits too. On 7 more (alcohols, oxides of nitrogen and C2H2), which are too few to judge, the two are off by 12.5% and 20.6%, or 16.1% and 19.5% with a rough value for SiMe4.", "The rates, and the cross sections away from the peak, aren't checked.", "On 240 measured photoelectron bands up to 20 eV, of 50 small closed-shell molecules with no metal (matched in order), G₀W₀ is off by a mean of 0.24 eV (1.6%) and at most 1.0 eV, which passes the limit of 3% that was set beforehand. On 58 measured first bands of closed shells, many with heavy atoms, G₀W₀ is off by a mean of 0.15 eV (1.3%) and at most 0.5 eV, which passes the limit of 3% that was set beforehand. Radicals' aren't checked.", "On 16 measured polarisabilities (of hydrides, halides, three metallocenes and OsO4), ωB97M-V is off by a mean of 0.31 Å³ (3.6%), which passes the limit of 6% that was set beforehand, as do its trends. It had no case like this one, so this counts as unchecked."], "vertical_ionisation_energy_eV": {"ωB97M-V": 8.86, "PBE0-D3(BJ)": 8.42, "r²SCAN-D4": 8.06, "B2GP-PLYP-D3(BJ)": 8.8}, "Hartree–Fock_orbitals_[binding_eV,kinetic_eV,electrons]": [[9.8, 20.0, 8, "moved to the ionisation energy"], [10.7, 20.1, 2], [11.3, 19.8, 4], [13.0, 22.0, 2], [13.2, 25.3, 4], [14.1, 22.6, 2], [15.0, 24.6, 2], [16.0, 25.7, 8], [16.4, 23.3, 6], [17.5, 17.8, 2], [23.0, 22.3, 6], [23.7, 23.2, 2], [28.0, 24.0, 6], [28.5, 20.3, 2], [306.5, 436.0, 8]], "BEB_cross_section_Å²": {"10 eV": 1.06, "12 eV": 3.25, "15 eV": 7.17, "20 eV": 14.2, "30 eV": 23.4, "50 eV": 30.0, "70 eV": 30.5, "100 eV": 28.7, "200 eV": 21.7, "500 eV": 12.2, "1000 eV": 7.29}, "its_peak": {"eV": 64, "Å²": 30.6}, "BEB_rate_coefficient_for_Maxwellian_electrons_m³_per_s": {"kT = 2 eV": {"value": 1.6e-15, "with_the_methods'_highest_and_lowest_ionisation_energies": [1.6e-15, 2.5e-15]}, "kT = 3 eV": {"value": 1e-14, "with_the_methods'_highest_and_lowest_ionisation_energies": [1e-14, 1.4e-14]}, "kT = 5 eV": {"value": 5.5e-14, "with_the_methods'_highest_and_lowest_ionisation_energies": [5.5e-14, 6.7e-14]}, "kT = 10 eV": {"value": 2.5e-13, "with_the_methods'_highest_and_lowest_ionisation_energies": [2.5e-13, 2.8e-13]}}, "on_G₀W₀'s_levels": {"G₀W₀_levels_[binding_eV,kinetic_eV,electrons,make-up]": [[9.2, 20.4, 8, "92% S 3p"], [10.2, 20.6, 2, "80% S 3p"], [10.7, 20.6, 4, "63% S 3p"], [12.3, 22.5, 2, "54% S 3p, 21% C 2p"], [12.5, 25.8, 4, "49% S 3p, 34% C 2p"], [13.3, 22.9, 2, "44% S 3p, 34% C 2p"], [14.1, 25.8, 2, "47% C 2p, 28% H 1s"], [14.8, 26.0, 8, "58% C 2p, 33% H 1s"], [15.2, 23.1, 6, "54% C 2p, 28% H 1s"], [16.0, 17.2, 2, "32% S 3p, 28% C 2p"], [20.1, 23.7, 6, "39% S 3s, 20% H 1s"], [20.8, 24.9, 2, "25% C 2s, 22% S 3s"], [24.0, 23.6, 6, "34% C 2s, 33% S 3s"], [24.4, 19.2, 2, "39% S 3s, 27% C 2s"], [280.4, 435.6, 8, "99% C 1s", "DFT's"]], "BEB_cross_section_Å²": {"10 eV": 0.709, "12 eV": 3.08, "15 eV": 7.46, "20 eV": 15.4, "30 eV": 25.7, "50 eV": 32.6, "70 eV": 33.1, "100 eV": 31.0, "200 eV": 23.3, "500 eV": 13.1, "1000 eV": 7.78}, "its_peak": {"eV": 62, "Å²": 33.3}, "BEB_rate_coefficient_for_Maxwellian_electrons_m³_per_s": {"kT = 2 eV": 1.5e-15, "kT = 3 eV": 1e-14, "kT = 5 eV": 5.8e-14, "kT = 10 eV": 2.7e-13}, "agreement": "Its first level, at 9.11 eV, is 3% above ωB97M-V's vertical ionisation energy. Its peak is 9% above that on Hartree–Fock's levels, and its rate at kT = 3 eV is 1% above theirs."}, "in_ωB97M-V": {"dipole_moment_D": 0.0, "mean_polarisability_Å³": 26.4}, "atoms_in_ωB97X-D3(BJ)_Å": "Sn 0.000 0.000 0.000; C -1.910 -1.067 2.259; S -0.127 -1.286 1.980; H -2.163 -1.623 3.172; H -2.160 -0.007 2.404; H -2.494 -1.470 1.420; C 2.039 0.988 -2.180; S 2.253 -0.067 -0.715; H 1.334 0.537 -2.892; H 1.685 1.989 -1.898; H 3.023 1.077 -2.659; C -0.702 -2.538 -1.718; S -1.440 -0.877 -1.657; H -0.780 -3.041 -0.745; H -1.265 -3.113 -2.466; H 0.352 -2.490 -2.024; C 0.578 2.620 1.640; S -0.685 2.229 0.391; H 1.590 2.529 1.221; H 0.411 3.659 1.953; H 0.484 1.963 2.516", "run_times": ["ωB97X-D3(BJ) relaxations of a neutral species, with its vibrations, and its single points in four functionals and with spin–orbit coupling, and its ions at that structure, its Hartree–Fock orbitals and its dipole in small fields, in PySCF (21 atoms): 886 s on 16 vCPUs (AMD EPYC).", "ωB97X-D3(BJ) single points of a neutral and its cation, with the neutral's Hartree–Fock orbitals and G0W0 levels, in PySCF (21 atoms): 285 s on 16 vCPUs (AMD EPYC)."]}